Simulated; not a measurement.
{"formula": "La10OSe14", "space_group": "I4_1/acd", "property": "a calculation that gave no result", "of": "relaxed structure and ground state", "method": {"name": "vdW-DF2", "program": "VASP 6.6.1", "in_general": "The crystal is relaxed with density functional theory in VASP, a plane-wave PAW code, using vdW-DF2, a nonlocal van der Waals functional, with spin. DFT starts from a learned potential's guess (PET-MAD or PET-OMat) where that lies near the starting structure, and from the starting structure too where the guess goes far. A few collinear magnetic orders are tried wherever a moment survives, and the relaxation keeps the starting symmetry unless such an order lowers it. All this is at 0 K, for perfectly ordered crystals, without zero-point energy, spin–orbit coupling or a Hubbard U. VASP gives the energies, forces and stresses, and our own optimiser moves the atoms and the cell, with the stress corrected for the finite cutoff."}, "notes": ["Its times may leave out other runs that it had begun."], "structure": {"relaxed_in": null, "starting_structure": "a measured one from the Crystallography Open Database", "before_relaxation": {"space_group": "I4_1/acd", "origin_choice": 2, "cell": {"a": 15.92, "c": 21.065}, "sites": [["La", "16f", 0.1333, 0.3833, 0.125], ["La", "32g", 0.0043, 0.3796, 0.3096], ["La", "32g", 0.13, 0.0269, 0.0472], ["O", "8a", 0, 0.25, 0.375], ["Se", "16e", 0.3552, 0, 0.25], ["Se", "32g", 0.0219, 0.1187, 0.5012], ["Se", "32g", 0.0391, 0.071, 0.1717], ["Se", "32g", 0.1578, 0.0705, 0.9073]]}}, "notes_on_the_results": {"notes": ["It was stopped before it finished."]}, "run_times": {"this_calculation": ["The learned potential PET-MAD, first guess at the structure, which DFT may not use (100 atoms): 20 s on 4 vCPUs (AMD EPYC).", "VASP, vdW-DF2 single point (100 atoms, 4 k-points, spin-polarised, light settings): 66 min on 32 vCPUs (AMD EPYC).", "The learned potential PET-OMat, finite-difference Hessian to precondition DFT's relaxation (100 atoms): 23 s on 4 vCPUs (AMD EPYC).", "VASP, vdW-DF2 relaxation, unfinished (100 atoms, 4 k-points): 10 h on 32 vCPUs (AMD EPYC).", "Together these used 356 vCPU-hours."]}}